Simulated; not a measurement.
{"formula": "LaB6", "space_group": "Pm-3m", "property": "relaxed structure and ground state", "method": {"name": "LAK", "program": "VASP 6.6.1", "in_general": "The crystal is relaxed with density functional theory in VASP, a plane-wave PAW code, using LAK, a meta-GGA functional, with spin. DFT starts from a learned potential's guess (PET-MAD or PET-OMat) where that lies near the starting structure, and from the starting structure too where the guess goes far. A few collinear magnetic orders are tried wherever a moment survives, and the relaxation keeps the starting symmetry unless such an order lowers it. All this is at 0 K, for perfectly ordered crystals, without zero-point energy, spin–orbit coupling, a Hubbard U or long-range dispersion forces. VASP gives the energies, forces and stresses, and our own optimiser moves the atoms and the cell, with the stress corrected for the finite cutoff."}, "structure": {"cell": {"a": 4.17}, "sites": [["La", "1a", 0, 0, 0], ["B", "6f", 0.2004, 0.5, 0.5]], "relaxed_in": "LAK", "starting_structure": "a measured one from the Crystallography Open Database", "before_relaxation": {"space_group": "Pm-3m", "cell": {"a": 4.157}, "sites": [["La", "1a", 0, 0, 0], ["B", "6f", 0.1985, 0.5, 0.5]]}}, "values": {"volume_Å3_per_atom": 10.36, "density_g_per_cm3": 4.66, "formation_energy_eV_per_atom": -0.588, "band_gap_eV": 0.0, "magnetic_order": "none"}, "measured": ["Measured at an unlisted temperature: a = 4.157 Å (source paper unknown; COD 2104747). The relaxed volume is 0.9% larger. In the measured cell, the relaxed fractional coordinates put every atom within 0.01 Å of its measured place."], "notes_on_the_results": {"notes": ["Relaxed LaB₆: space group Pm-3m, 7 atoms in the primitive cell, 10.36 Å³ per atom, 4.66 g/cm³", "Neighbours: La has 24 B at 3.07 Å. B has 5 B (1 at 1.67 and 4 at 1.77 Å) and 4 La at 3.07 Å.", "Formation energy: −0.588 eV per atom, from double hcp La (space group P6_3/mmc, antiferromagnetic in LAK, unlike the real metal) and α-rhombohedral B (space group R-3m).", "Magnetism: no moments survive from a start with parallel spins. The first, coarse run had moments, which died in the relaxation.", "Band gap (LAK): none, so it is a metal. The density of states at the Fermi level, averaged over about 0.1 eV, is 0.12 per eV per atom."]}, "run_times": {"this_calculation": ["VASP, LAK single point, 2 runs (7 atoms): 45 s (686 k-points) and 48 s (54 k-points, spin-polarised, light settings) on 4 vCPUs (AMD EPYC).", "The learned potential PET-OMat, finite-difference Hessian to precondition DFT's relaxation, 2 runs (7 atoms): 13 s each on 4 vCPUs (AMD EPYC).", "VASP, LAK relaxation, 2 runs (7 atoms, 256 k-points, spin-polarised, 3 steps): 2.0 to 2.2 min each on 4 vCPUs (AMD EPYC).", "VASP, LAK single point with band energies (7 atoms, 686 k-points, bands at 78 k-points): 1.7 min on 4 vCPUs (AMD EPYC).", "Together these used 32 vCPU-minutes."]}}